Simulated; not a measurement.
{"formula": "CaTe3O8", "space_group": "C2/c", "property": "infrared spectrum", "method": {"name": "r²SCAN, from the harmonic vibrations at Γ and the Born charges", "program": "dft", "known_error": "In our tests of r²SCAN on 200 measured infrared and Raman lines of 41 crystals, half of the frequencies were within 1.6% and nine in ten within 7%, soft ones worst, but no intensity was compared with a measurement."}, "notes": ["By symmetry, the optical modes are 16Ag + 17Bg, seen in Raman spectra alone; and 18Au + 18Bu, seen in infrared spectra alone.", "Only a few kinds of bond are examined in naming a mode's motion, so it may also stretch others.", "The lines are at their harmonic, transverse frequencies. Stability away from Γ wasn't calculated. Intensities are areas, averaged over directions and for a mole of the formula as it's written. A relative one has the largest as 100, and is null where symmetry forbids the line. Brackets give the direction of the field that is absorbed. Only the main shares of the kinetic energy are given.", "The values leave out spin–orbit coupling.", "The remaining notes are on the crystal's structure and ground state.", "The gap in r²SCAN is typically 20 to 30% too narrow, by our tests."], "caution": "Some of these results are doubtful; see the notes after them.", "structure": {"cell": {"a": 12.58, "b": 5.693, "c": 10.031, "beta": 115.74}, "sites": [["Ca", "4e", 0, 0.4382, 0.25], ["Te", "4a", 0, 0, 0], ["Te", "8f", 0.2161, 0.0881, 0.858], ["O", "8f", 0.0804, 0.2181, 0.6619], ["O", "8f", 0.0989, 0.2415, 0.118], ["O", "8f", 0.1047, 0.0917, 0.4078], ["O", "8f", 0.1842, 0.3954, 0.9104]], "relaxed_in": "r²SCAN", "starting_structure": "a measured one from the Crystallography Open Database"}, "values": {"infrared_active_lines": 36, "strongest_line_cm-1": 586, "its_intensity_km_per_mol": 1326, "total_intensity_km_per_mol": 11332, "highest_polar_longitudinal_frequency_cm-1": 762, "lines": [{"frequency_cm-1": 75, "symmetry": "Au (∥ b)", "relative_intensity": 0, "raman_active": false, "kinetic_energy": "Te 76%, O 24%"}, {"frequency_cm-1": 90, "symmetry": "Ag", "relative_intensity": null, "raman_active": true, "kinetic_energy": "Te 74%, O 22%"}, {"frequency_cm-1": 92, "symmetry": "Au (∥ b)", "relative_intensity": 3, "raman_active": false, "kinetic_energy": "Te 90%"}, {"frequency_cm-1": 102, "symmetry": "Bg", "relative_intensity": null, "raman_active": true, "kinetic_energy": "Te 62%, O 29%"}, {"frequency_cm-1": 102, "symmetry": "Bu (⊥ b)", "relative_intensity": 5, "raman_active": false, "kinetic_energy": "Te 79%, O 19%"}, {"frequency_cm-1": 120, "symmetry": "Bu (⊥ b)", "relative_intensity": 7, "raman_active": false, "kinetic_energy": "Te 59%, Ca 24%, O 17%"}, {"frequency_cm-1": 128, "symmetry": "Ag", "relative_intensity": null, "raman_active": true, "kinetic_energy": "Te 58%, O 42%"}, {"frequency_cm-1": 141, "symmetry": "Au (∥ b)", "relative_intensity": 3, "raman_active": false, "kinetic_energy": "Te 72%, O 27%"}, {"frequency_cm-1": 152, "symmetry": "Bg", "relative_intensity": null, "raman_active": true, "kinetic_energy": "Te 65%, Ca 22%"}, {"frequency_cm-1": 158, "symmetry": "Bu (⊥ b)", "relative_intensity": 44, "raman_active": false, "kinetic_energy": "Te 48%, O 34%, Ca 18%"}, {"frequency_cm-1": 183, "symmetry": "Bu (⊥ b)", "relative_intensity": 3, "raman_active": false, "kinetic_energy": "Te 43%, O 37%, Ca 20%"}, {"frequency_cm-1": 184, "symmetry": "Bg", "relative_intensity": null, "raman_active": true, "kinetic_energy": "Ca 72%, Te 17%"}, {"frequency_cm-1": 184, "symmetry": "Au (∥ b)", "relative_intensity": 3, "raman_active": false, "kinetic_energy": "Te 58%, O 35%"}, {"frequency_cm-1": 192, "symmetry": "Ag", "relative_intensity": null, "raman_active": true, "kinetic_energy": "O 53%, Te 30%, Ca 17%"}, {"frequency_cm-1": 193, "symmetry": "Au (∥ b)", "relative_intensity": 3, "raman_active": false, "kinetic_energy": "Te 60%, O 39%"}, {"frequency_cm-1": 196, "symmetry": "Bg", "relative_intensity": null, "raman_active": true, "kinetic_energy": "O 63%, Te 27%"}, {"frequency_cm-1": 201, "symmetry": "Bu (⊥ b)", "relative_intensity": 84, "raman_active": false, "kinetic_energy": "Ca 44%, O 35%, Te 21%"}, {"frequency_cm-1": 208, "symmetry": "Ag", "relative_intensity": null, "raman_active": true, "kinetic_energy": "O 66%, Ca 20%"}, {"frequency_cm-1": 212, "symmetry": "Bg", "relative_intensity": null, "raman_active": true, "kinetic_energy": "O 72%, Ca 17%"}, {"frequency_cm-1": 222, "symmetry": "Ag", "relative_intensity": null, "raman_active": true, "kinetic_energy": "Ca 52%, Te 24%, O 24%"}, {"frequency_cm-1": 225, "symmetry": "Au (∥ b)", "relative_intensity": 27, "raman_active": false, "kinetic_energy": "Ca 80%"}, {"frequency_cm-1": 230, "symmetry": "Bg", "relative_intensity": null, "raman_active": true, "kinetic_energy": "O 38%, Ca 32%, Te 30%"}, {"frequency_cm-1": 243, "symmetry": "Bu (⊥ b)", "relative_intensity": 42, "raman_active": false, "kinetic_energy": "Te 40%, O 35%, Ca 25%"}, {"frequency_cm-1": 245, "symmetry": "Au (∥ b)", "relative_intensity": 10, "raman_active": false, "kinetic_energy": "O 86%"}, {"frequency_cm-1": 249, "symmetry": "Bu (⊥ b)", "relative_intensity": 0, "raman_active": false, "kinetic_energy": "O 64%, Ca 29%"}, {"frequency_cm-1": 250, "symmetry": "Ag", "relative_intensity": null, "raman_active": true, "kinetic_energy": "Te 68%, O 25%"}, {"frequency_cm-1": 265, "symmetry": "Bg", "relative_intensity": null, "raman_active": true, "kinetic_energy": "O 84%, Te 16%"}, {"frequency_cm-1": 271, "symmetry": "Au (∥ b)", "relative_intensity": 0, "raman_active": false, "kinetic_energy": "O 76%, Te 24%"}, {"frequency_cm-1": 272, "symmetry": "Bg", "relative_intensity": null, "raman_active": true, "kinetic_energy": "Te 50%, O 25%, Ca 25%"}, {"frequency_cm-1": 279, "symmetry": "Bu (⊥ b)", "relative_intensity": 43, "raman_active": false, "kinetic_energy": "O 78%, Te 16%"}, {"frequency_cm-1": 281, "symmetry": "Ag", "relative_intensity": null, "raman_active": true, "kinetic_energy": "O 84%, Te 16%"}, {"frequency_cm-1": 285, "symmetry": "Bu (⊥ b)", "relative_intensity": 68, "raman_active": false, "kinetic_energy": "O 83%"}, {"frequency_cm-1": 306, "symmetry": "Ag", "relative_intensity": null, "raman_active": true, "kinetic_energy": "O 98%"}, {"frequency_cm-1": 310, "symmetry": "Au (∥ b)", "relative_intensity": 2, "raman_active": false, "kinetic_energy": "O 84%, Te 15%"}, {"frequency_cm-1": 311, "symmetry": "Bg", "relative_intensity": null, "raman_active": true, "kinetic_energy": "O 92%"}, {"frequency_cm-1": 326, "symmetry": "Bu (⊥ b)", "relative_intensity": 76, "raman_active": false, "kinetic_energy": "Te 46%, O 45%"}, {"frequency_cm-1": 355, "symmetry": "Au (∥ b)", "relative_intensity": 9, "raman_active": false, "kinetic_energy": "O 86%"}, {"frequency_cm-1": 358, "symmetry": "Bg", "relative_intensity": null, "raman_active": true, "kinetic_energy": "O 91%"}, {"frequency_cm-1": 388, "symmetry": "Bu (⊥ b)", "relative_intensity": 46, "raman_active": false, "kinetic_energy": "O 71%, Te 28%"}, {"frequency_cm-1": 390, "symmetry": "Ag", "relative_intensity": null, "raman_active": true, "kinetic_energy": "O 98%"}, {"frequency_cm-1": 399, "symmetry": "Au (∥ b)", "relative_intensity": 0, "raman_active": false, "kinetic_energy": "O 77%, Te 22%"}, {"frequency_cm-1": 422, "symmetry": "Bu (⊥ b)", "relative_intensity": 71, "raman_active": false, "kinetic_energy": "O 93%", "motion": "stretches Te–O"}, {"frequency_cm-1": 436, "symmetry": "Au (∥ b)", "relative_intensity": 0, "raman_active": false, "kinetic_energy": "O 82%, Te 18%", "motion": "stretches Te–O"}, {"frequency_cm-1": 445, "symmetry": "Bu (⊥ b)", "relative_intensity": 26, "raman_active": false, "kinetic_energy": "O 90%", "motion": "stretches Te–O"}, {"frequency_cm-1": 445, "symmetry": "Ag", "relative_intensity": null, "raman_active": true, "kinetic_energy": "O 99%", "motion": "stretches Te–O"}, {"frequency_cm-1": 446, "symmetry": "Bg", "relative_intensity": null, "raman_active": true, "kinetic_energy": "O 97%"}, {"frequency_cm-1": 464, "symmetry": "Bg", "relative_intensity": null, "raman_active": true, "kinetic_energy": "O 96%", "motion": "stretches Te–O"}, {"frequency_cm-1": 470, "symmetry": "Au (∥ b)", "relative_intensity": 0, "raman_active": false, "kinetic_energy": "O 95%", "motion": "stretches Te–O"}, {"frequency_cm-1": 472, "symmetry": "Ag", "relative_intensity": null, "raman_active": true, "kinetic_energy": "O 96%"}, {"frequency_cm-1": 477, "symmetry": "Bu (⊥ b)", "relative_intensity": 0, "raman_active": false, "kinetic_energy": "O 86%"}, {"frequency_cm-1": 500, "symmetry": "Au (∥ b)", "relative_intensity": 16, "raman_active": false, "kinetic_energy": "O 88%"}, {"frequency_cm-1": 514, "symmetry": "Ag", "relative_intensity": null, "raman_active": true, "kinetic_energy": "O 99%", "motion": "stretches Te–O"}, {"frequency_cm-1": 544, "symmetry": "Bg", "relative_intensity": null, "raman_active": true, "kinetic_energy": "O 99%", "motion": "stretches Te–O"}, {"frequency_cm-1": 553, "symmetry": "Ag", "relative_intensity": null, "raman_active": true, "kinetic_energy": "O 100%", "motion": "stretches Te–O"}, {"frequency_cm-1": 564, "symmetry": "Bg", "relative_intensity": null, "raman_active": true, "kinetic_energy": "O 96%", "motion": "stretches Te–O"}, {"frequency_cm-1": 583, "symmetry": "Au (∥ b)", "relative_intensity": 81, "raman_active": false, "kinetic_energy": "O 90%", "motion": "stretches Te–O"}, {"frequency_cm-1": 586, "symmetry": "Bu (⊥ b)", "relative_intensity": 100, "raman_active": false, "kinetic_energy": "O 92%", "motion": "stretches Te–O"}, {"frequency_cm-1": 600, "symmetry": "Bu (⊥ b)", "relative_intensity": 12, "raman_active": false, "kinetic_energy": "O 89%", "motion": "stretches Te–O"}, {"frequency_cm-1": 620, "symmetry": "Au (∥ b)", "relative_intensity": 8, "raman_active": false, "kinetic_energy": "O 91%", "motion": "stretches Te–O"}, {"frequency_cm-1": 622, "symmetry": "Ag", "relative_intensity": null, "raman_active": true, "kinetic_energy": "O 99%", "motion": "stretches Te–O"}, {"frequency_cm-1": 650, "symmetry": "Bg", "relative_intensity": null, "raman_active": true, "kinetic_energy": "O 99%", "motion": "stretches Te–O"}, {"frequency_cm-1": 659, "symmetry": "Au (∥ b)", "relative_intensity": 2, "raman_active": false, "kinetic_energy": "O 92%", "motion": "stretches Te–O"}, {"frequency_cm-1": 668, "symmetry": "Bu (⊥ b)", "relative_intensity": 23, "raman_active": false, "kinetic_energy": "O 91%", "motion": "stretches Te–O"}, {"frequency_cm-1": 675, "symmetry": "Bg", "relative_intensity": null, "raman_active": true, "kinetic_energy": "O 96%", "motion": "stretches Te–O"}, {"frequency_cm-1": 679, "symmetry": "Ag", "relative_intensity": null, "raman_active": true, "kinetic_energy": "O 97%", "motion": "stretches Te–O"}, {"frequency_cm-1": 711, "symmetry": "Bu (⊥ b)", "relative_intensity": 27, "raman_active": false, "kinetic_energy": "O 93%", "motion": "stretches Te–O"}, {"frequency_cm-1": 729, "symmetry": "Ag", "relative_intensity": null, "raman_active": true, "kinetic_energy": "O 99%", "motion": "stretches Te–O"}, {"frequency_cm-1": 730, "symmetry": "Bg", "relative_intensity": null, "raman_active": true, "kinetic_energy": "O 98%", "motion": "stretches Te–O"}, {"frequency_cm-1": 752, "symmetry": "Au (∥ b)", "relative_intensity": 5, "raman_active": false, "kinetic_energy": "O 89%", "motion": "stretches Te–O"}]}, "ground_state": {"method": "r²SCAN", "program": "dft", "energy_above_hull_meV_per_atom": 0, "magnetic_order": "none"}, "notes_on_the_results": {"notes": ["The second strongest line, at 201 cm⁻¹, is 84% as strong as the strongest, so a small error could make them change places.", "The Born charges, as means over directions and each element's atoms, are 2.66 for Ca, 5.00 for Te and −2.21 for O. A line's dipole needn't follow from the mean Born charges, since their principal values run from 2.61 to 6.96 for Te and from −4.20 to −1.14 for O.", "The remaining notes are on the crystal's structure and ground state.", "An estimate puts this formula's other structure higher. It rests on a stored DFT result in the DFT code's r²SCAN+rVV10, shifted by a fit to the scale of the DFT code's r²SCAN. Only the shift depends on a structure that a learned potential relaxed."]}, "run_times": {"this_property": ["r²SCAN DFPT Γ-point phonons, permittivity and Born charges with their ground state (24 atoms, 30 k-points, further k-points of its own for the field's response): 2.4 min on 4 vCPUs (Intel Xeon 6975P-C)."]}}